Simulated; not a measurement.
{"formula": "CeIrH3", "space_group": "Cmcm", "property": "electric field gradients and quadrupole couplings", "method": {"name": "r²SCAN", "program": "dft", "known_error": "These runs use the DFT code's usual PAW data, as the ground state did."}, "notes": ["The gradients are for atoms at rest. Vzz is the tensor's principal value of largest size. A coupling is the size of eQVzz/h, for the isotope's tabulated quadrupole moment Q (Stone, IAEA, INDC(NDS)-0833, 2021). A site's number counts its element's sites in the structure's order.", "Spin–orbit coupling is left out, which can move the gradients at and beside Ce and Ir. In our tests it moved some heavy elements' by next to nothing, and Bi's in Bi₂Se₃ by over half.", "The gradients are those of the magnetic state, whose order, uneven filling of the orbitals or slight distortion can give a site a gradient or an asymmetry that the structure's symmetry forbids. Where it makes a site's atoms differ, the largest is given. An NQR line leaves out the hyperfine field of that order, which would split it.", "Our tests had no ²H.", "The remaining notes are on the crystal's structure and ground state.", "r²SCAN leaves the 4f electron of trivalent Ce at the Fermi level, which can make an insulator a metal. A partly filled 4f shell has several states in r²SCAN, and a calculation can end in one that is up to 0.1 eV per atom above the lowest.", "r²SCAN can give a metal moments that are too large, or that the real one lacks, and can choose the wrong order."], "values": {"sites": {"Ce": {"Vzz_1e21_V_per_m2": null}, "Ir": {"Vzz_1e21_V_per_m2": 19.8, "asymmetry": 0.08, "Vzz_axis": "along a", "isotope": "191Ir", "quadrupole_coupling_size_MHz": 391, "highest_NQR_line_MHz": 196}, "H1": {"Vzz_1e21_V_per_m2": 0.22, "asymmetry": 0.33, "isotope": "2H", "quadrupole_coupling_size_MHz": 0.015, "highest_NQR_line_MHz": 0.013}, "H2": {"Vzz_1e21_V_per_m2": 0.93, "asymmetry": 0.04, "isotope": "2H", "quadrupole_coupling_size_MHz": 0.065, "highest_NQR_line_MHz": 0.049}}}, "structure": {"cell": {"a": 3.982, "b": 11.788, "c": 4.776}, "sites": [["Ce", "4c", 0, 0.126, 0.25], ["Ir", "4c", 0, 0.4213, 0.25], ["H", "4c", 0, 0.9186, 0.25], ["H", "8f", 0, 0.3186, 0.0079]], "relaxed_in": "r²SCAN", "starting_structure": "a calculated one from the Alexandria database"}, "ground_state": {"method": "r²SCAN", "program": "dft", "energy_above_hull_meV_per_atom": 11, "magnetic_order": "ferromagnetic"}, "notes_on_the_results": {"notes": ["In 10²¹ V/m², Vzz comes out as +6.99 (asymmetry 0.70) at Ce. That isn't given as a value, since the f shell may be partly filled, and this calculation can't be relied on for which of its orbitals are filled.", "By Löwdin's projections in the DFT code, Ir's d orbitals hold 7.95 electrons, and dxy + dx²−y² − (dxz + dyz)/2 − dz² is −0.15, with z along the axis of Vzz. These counts move charge from anions to cations, so they compare only between sites with like neighbours, and to about 0.03 electron. A positive imbalance makes Vzz more positive, but uneven p orbitals, which aren't counted, often outweigh it.", "The gradient at Ir is less sure than the known error says.", "At H1 and H2, a coarser mesh of k-points may change the gradient by up to a quarter, or by 0.04 × 10²¹ V/m² where it is small."]}, "run_times": {"this_property": ["r²SCAN single point with electric field gradients (10 atoms, 3,600 k-points, spin-polarised): 2.1 min on 16 vCPUs (Intel Xeon).", "r²SCAN single point with electric field gradients on a coarser k-mesh as a check (10 atoms, 1,728 k-points, spin-polarised): 2.7 min on 4 vCPUs (Intel Xeon).", "r²SCAN single point (10 atoms, 756 k-points, spin-polarised): 20 s on 16 vCPUs (AMD EPYC).", "Together these used 50 vCPU-minutes."]}}